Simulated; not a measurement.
{"formula": "La2Pd3Al5", "space_group": "Ibam", "property": "orbital make-up of the electronic states", "method": {"name": "r²SCAN, with Löwdin's projections of the states", "program": "our DFT code", "known_error": "In our tests on 61 crystals, our DFT code and VASP agreed within 0.05 eV on a centre and 1 point on a share nine times in ten, but another choice of orbitals often changes a share by 10 to 60% of itself, and typically moves a centre by 0.1 eV, or by 0.3 for an early metal's d and 0.7 for a metal's p."}, "notes": ["Our DFT code projects the states on free atoms' orbitals, made orthogonal by Löwdin's method, and our own script averages over energy, so counts and shares are approximate.", "A shell's centre is the mean energy of the middle 80% of its filled states, over all its element's atoms, and its marks are the means around their 10% and 90% points. Its count includes its share of the bonds, so a formally empty shell has one too.", "Energies are from the Fermi level, and states are counted down to −12 eV, or −17 for La 5d and Al 3p. A shell may have gaps between its marks, so its centre is a mean and needn't be a level. Weight in a distant band can pull a mark far out, and the centre too.", "Densities of states are of both spins, and are converged to about 5%, except beside narrow peaks and in dips. Those at the Fermi level are averaged over about 0.1 eV, so beside a steep edge they take in its tail.", "The rest of the states lies in shells that aren't named, such as most elements' outer s, or in no orbital, as between the atoms. Most metals' empty p shells aren't projected on, so their neighbours' counts and shares take in part of that weight.", "The d shell of La is wide enough to take in part of the neighbours' states, so its weight in the filled states and at the Fermi level can be too high.", "The f shell of La is empty in the free atom, so its count is mixed in from other states, and its weight in the filled states and at the Fermi level depends much on the projection."], "values": {"filled_shells": {"La 5d": {"electrons_per_atom": 2.2, "centre_eV": -2.2, "lower_mark_eV": -5.8, "upper_mark_eV": -0.3}, "La 4f": {"electrons_per_atom": 0.1, "centre_eV": -1.75, "lower_mark_eV": -4.5, "upper_mark_eV": -0.2}, "Pd 4d": {"electrons_per_atom": 9.3, "centre_eV": -3.64, "lower_mark_eV": -4.8, "upper_mark_eV": -2.3}, "Al 3p": {"electrons_per_atom": 2.1, "centre_eV": -2.74, "lower_mark_eV": -6.4, "upper_mark_eV": -0.5}}, "states_at_the_fermi_level_per_eV_per_atom": 0.5, "mean_states_per_eV_per_atom_in_ranges_from_the_fermi_level": {"−1.5 to 0 eV": 0.55, "−0.3 to 0 eV": 0.54, "0 to 0.3 eV": 0.46, "0 to 1.5 eV": 0.4}, "shares_at_the_fermi_level_percent": {"Al 3p": 42, "La 5d": 31, "Pd 4d": 14, "La 4f": 3, "the rest": 9}, "states_at_the_fermi_level_per_eV_per_atom_of_its_element": {"La 5d": 0.78, "La 4f": 0.079, "Pd 4d": 0.23, "Al 3p": 0.42}}, "structure": {"cell": {"a": 10.611, "b": 12.785, "c": 5.853}, "sites": [["La", "8j", 0.224, 0.3617, 0], ["Pd", "4a", 0, 0, 0.25], ["Pd", "8j", 0.1038, 0.6385, 0], ["Al", "4b", 0.5, 0, 0.25], ["Al", "8g", 0, 0.2168, 0.25], ["Al", "8j", 0.1571, 0.0965, 0]], "relaxed_in": "r²SCAN", "starting_structure": "a calculated one from the Alexandria database"}, "ground_state": {"method": "r²SCAN", "program": "our DFT code", "energy_above_hull_meV_per_atom": 21, "magnetic_order": "none"}, "notes_on_the_results": {"notes": ["Within 1.5 eV of the Fermi level the density of states, per eV and atom and averaged over about 0.1 eV, is highest (0.61) at −0.65 eV. Within 1.5 eV of the Fermi level it is lowest (0.25) at +1.05 eV."]}, "run_times": {"this_property": ["Our DFT code, r²SCAN single point with density of states (20 atoms, 7×7×7 k-mesh, 13×13×13 k-mesh for the density of states): 1.9 min on 16 vCPUs (AMD EPYC)."]}}